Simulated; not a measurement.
{"material": "amorphous Al₂Si₂O₇ on monolayer MoS₂", "family": "amorphous insulators on monolayer channels", "design": {"channel": "MoS2", "host": "Al", "guest": "Si", "share": 0.5, "nitrogen": 0}, "what": "one cell of amorphous Al₂Si₂O₇", "formula": "Al22O77Si22", "method": "Quenched from the melt with the learned potential PET-MAD, which also gave the vibrations, and relaxed with its cell in r²SCAN (our DFT code). The gap with vibrations is from one snapshot, so its difference from the gap at rest is noisy. A gap is at Γ. It passes over one filled level for every 20 anions, and up to as many empty ones that are spread over fewer than ten atoms. The optical permittivity is from r²SCAN in VASP.", "check_against_measurements": {"summary": "This method failed its check, against 20 barriers for holes by photoemission on MoS₂ and WS₂ of one or more layers. A change of insulator was 1.31 eV off (root mean square), where 0.5 was allowed and predicting no change gives 1.28. The values were 1.0 eV off, and the worst, one each of TiO₂ and ZnO, 2.5 eV. Three changes of channel on silica were 0.95 eV off, against 0.57. Six conduction edges by internal photoemission were from 0.4 eV too low to 1.4 eV too high. These figures are from before hydrogen was tethered to the anions in the melt. The channel's gap, which the barrier for electrons subtracts, is unchecked, as are the density, the permittivity and the bonds.", "properties": {}}, "caveats": ["By our own rule, a cell is partly crystallised if its cations' strongest Bragg peak is over half a perfect crystal's. Glassy ones have 0.15 to 0.4 of it, and some lie between.", "The hybrid's gaps of these glasses can miss those of real films by about 2 eV either way. Silica's is 9.9 eV against a measured 8.9 (Afanas'ev and Stesmans, 2000)."], "quench_ps": 13.8, "partly_crystallised": false, "density_g_cm3": 2.221, "optical_permittivity_zz": 2.167, "gap_ev": {"r2scan": 5.203, "hse06": 6.295, "dielectric_dependent_pbe0": 9.22, "dielectric_dependent_pbe0_with_vibrations": 8.784}, "cations": {"Al": {"anions_around": 4.227, "median_bond_angstrom": 1.783}, "Si": {"anions_around": 4.0, "median_bond_angstrom": 1.62}}, "largest_force_left_ev_angstrom": 0.061, "structure_from_learned_potential": {"lattice_angstrom": [[12.226, 0.0, 0.0], [0.0, 12.226, 0.0], [0.0, 0.0, 12.226]], "sites_fractional": [["O", 0.9758, 0.1618, 0.9932], ["O", 0.7204, 0.4867, 0.1079], ["O", 0.4977, 0.292, 0.1968], ["O", 0.8921, 0.4316, 0.7654], ["Al", 0.4154, 0.5443, 0.1316], ["O", 0.5004, 0.3901, 0.8087], ["Al", 0.695, 0.2099, 0.9405], ["O", 0.8964, 0.1061, 0.566], ["Al", 0.5959, 0.3952, 0.1322], ["O", 0.4941, 0.7461, 0.6032], ["O", 0.4614, 0.3812, 0.4248], ["O", 0.8836, 0.5809, 0.0091], ["Si", 0.5561, 0.6385, 0.5549], ["O", 0.2015, 0.6713, 0.8008], ["Al", 0.4638, 0.8835, 0.8724], ["O", 0.3773, 0.9908, 0.8917], ["Al", 0.3433, 0.118, 0.9285], ["Al", 0.0324, 0.4227, 0.7526], ["Al", 0.1215, 0.9723, 0.3816], ["Al", 0.2226, 0.0113, 0.1867], ["Si", 0.1933, 0.2327, 0.6283], ["O", 0.6224, 0.2628, 0.0541], ["Si", 0.9834, 0.1628, 0.4871], ["Si", 0.966, 0.3612, 0.3475], ["O", 0.1396, 0.9964, 0.0434], ["Al", 0.3928, 0.3393, 0.2903], ["Si", 0.0583, 0.9043, 0.9888], ["O", 0.1285, 0.3371, 0.0702], ["Al", 0.5202, 0.494, 0.359], ["O", 0.1446, 0.3036, 0.7412], ["O", 0.6992, 0.0663, 0.6839], ["Si", 0.3692, 0.0578, 0.6328], ["O", 0.6829, 0.6881, 0.0439], ["O", 0.0478, 0.8039, 0.0749], ["O", 0.4784, 0.0987, 0.7026], ["O", 0.2506, 0.0235, 0.343], ["Si", 0.7918, 0.6431, 0.4771], ["Al", 0.4196, 0.4583, 0.9121], ["O", 0.0852, 0.2122, 0.5597], ["O", 0.4193, 0.4851, 0.2581], ["O", 0.5551, 0.862, 0.149], ["O", 0.3799, 0.7874, 0.7819], ["Si", 0.9995, 0.5798, 0.9462], ["Si", 0.0919, 0.7491, 0.8002], ["O", 0.9871, 0.7538, 0.2791], ["O", 0.5174, 0.5347, 0.6335], ["O", 0.2799, 0.4056, 0.9153], ["O", 0.0292, 0.4536, 0.4204], ["O", 0.4119, 0.1928, 0.0264], ["O", 0.8555, 0.7587, 0.4722], ["O", 0.4077, 0.109, 0.5176], ["Al", 0.2153, 0.6698, 0.0791], ["Si", 0.561, 0.7504, 0.0721], ["O", 0.761, 0.6008, 0.3556], ["O", 0.1114, 0.9248, 0.2419], ["O", 0.251, 0.1124, 0.6638], ["O", 0.0309, 0.0742, 0.4047], ["O", 0.064, 0.4904, 0.6334], ["O", 0.2857, 0.7411, 0.9793], ["O", 0.0615, 0.4683, 0.8908], ["Si", 0.5955, 0.0538, 0.7605], ["Si", 0.5134, 0.1954, 0.1065], ["O", 0.1938, 0.7286, 0.2046], ["O", 0.264, 0.3457, 0.2342], ["Si", 0.7486, 0.5764, 0.0096], ["O", 0.7697, 0.0945, 0.9642], ["Al", 0.1406, 0.7579, 0.5628], ["O", 0.723, 0.5264, 0.8882], ["O", 0.5107, 0.3065, 0.6303], ["O", 0.4761, 0.9866, 0.3194], ["O", 0.3597, 0.2219, 0.8188], ["O", 0.3548, 0.9762, 0.1447], ["O", 0.4911, 0.4549, 0.0405], ["O", 0.522, 0.6117, 0.4327], ["O", 0.0631, 0.6542, 0.4909], ["O", 0.6871, 0.6534, 0.5595], ["Al", 0.411, 0.2706, 0.501], ["Si", 0.0071, 0.5332, 0.5235], ["Al", 0.381, 0.0735, 0.3768], ["Si", 0.0825, 0.7982, 0.2039], ["O", 0.1704, 0.1548, 0.1639], ["O", 0.0549, 0.3019, 0.2704], ["O", 0.4868, 0.6631, 0.1352], ["Al", 0.9838, 0.7608, 0.4183], ["Si", 0.4819, 0.9669, 0.1888], ["O", 0.5128, 0.785, 0.9563], ["Al", 0.8372, 0.0808, 0.6851], ["O", 0.7601, 0.3149, 0.8797], ["O", 0.3705, 0.928, 0.6274], ["Al", 0.7595, 0.496, 0.2612], ["O", 0.6269, 0.4412, 0.2741], ["O", 0.9231, 0.2653, 0.4291], ["O", 0.29, 0.3003, 0.574], ["Al", 0.1085, 0.1425, 0.03], ["Si", 0.5566, 0.4231, 0.6868], ["O", 0.278, 0.7425, 0.5848], ["Al", 0.2373, 0.2857, 0.8523], ["O", 0.9381, 0.9539, 0.9693], ["O", 0.8767, 0.5546, 0.5335], ["Si", 0.3182, 0.6914, 0.8625], ["O", 0.098, 0.5887, 0.0368], ["O", 0.2056, 0.1707, 0.931], ["O", 0.3785, 0.2144, 0.3621], ["O", 0.5779, 0.935, 0.8041], ["Si", 0.8957, 0.0756, 0.9334], ["O", 0.9957, 0.674, 0.8545], ["O", 0.5914, 0.1667, 0.8412], ["O", 0.2825, 0.5407, 0.0802], ["Al", 0.1773, 0.4583, 0.0097], ["O", 0.0664, 0.7852, 0.6788], ["Si", 0.7697, 0.4246, 0.8105], ["Al", 0.4867, 0.2426, 0.764], ["O", 0.3958, 0.5875, 0.8629], ["O", 0.9094, 0.0835, 0.8015], ["O", 0.0933, 0.8543, 0.461], ["Si", 0.158, 0.2895, 0.1918], ["O", 0.6863, 0.4198, 0.7046], ["O", 0.8696, 0.4114, 0.276], ["O", 0.5491, 0.0748, 0.141], ["O", 0.1074, 0.8572, 0.8759], ["Si", 0.3801, 0.7965, 0.6434]]}, "structure_after_r2scan": {"lattice_angstrom": [[12.096, 0.375, 0.068], [0.375, 12.188, -0.174], [0.068, -0.174, 12.407]], "sites_fractional": [["O", 0.9753, 0.1578, 0.991], ["O", 0.7233, 0.4798, 0.1063], ["O", 0.501, 0.291, 0.1968], ["O", 0.8918, 0.4176, 0.7557], ["Al", 0.4138, 0.5488, 0.1384], ["O", 0.4995, 0.3871, 0.807], ["Al", 0.6936, 0.2041, 0.9333], ["O", 0.8954, 0.137, 0.5863], ["Al", 0.5978, 0.3913, 0.1317], ["O", 0.4901, 0.7429, 0.6087], ["O", 0.4627, 0.3788, 0.423], ["O", 0.882, 0.5773, 0.0034], ["Si", 0.554, 0.6337, 0.5559], ["O", 0.202, 0.6692, 0.797], ["Al", 0.463, 0.8812, 0.8713], ["O", 0.3759, 0.9941, 0.8911], ["Al", 0.3467, 0.1253, 0.9266], ["Al", 0.0322, 0.4262, 0.7448], ["Al", 0.1195, 0.9758, 0.3846], ["Al", 0.2231, 0.0147, 0.1885], ["Si", 0.1958, 0.2396, 0.6265], ["O", 0.6237, 0.2586, 0.0503], ["Si", 0.98, 0.1765, 0.4977], ["Si", 0.9686, 0.364, 0.3516], ["O", 0.1466, 0.9939, 0.0426], ["Al", 0.3926, 0.3385, 0.2916], ["Si", 0.0679, 0.9016, 0.991], ["O", 0.1238, 0.3486, 0.0786], ["Al", 0.5166, 0.4906, 0.3595], ["O", 0.1466, 0.3107, 0.7395], ["O", 0.7083, 0.0525, 0.6906], ["Si", 0.3734, 0.0582, 0.6299], ["O", 0.6786, 0.6792, 0.0398], ["O", 0.0692, 0.8014, 0.0762], ["O", 0.4837, 0.0951, 0.6971], ["O", 0.2475, 0.0279, 0.345], ["Si", 0.7874, 0.6475, 0.4687], ["Al", 0.4207, 0.4586, 0.9165], ["O", 0.0873, 0.2242, 0.5587], ["O", 0.415, 0.486, 0.2606], ["O", 0.5609, 0.8585, 0.1469], ["O", 0.3743, 0.7878, 0.7849], ["Si", 0.9992, 0.5803, 0.9411], ["Si", 0.0876, 0.7486, 0.7988], ["O", 0.986, 0.7682, 0.2773], ["O", 0.5201, 0.5314, 0.633], ["O", 0.2813, 0.4077, 0.9223], ["O", 0.0384, 0.4535, 0.4187], ["O", 0.4146, 0.1952, 0.0258], ["O", 0.8481, 0.7618, 0.4643], ["O", 0.4092, 0.1048, 0.5155], ["Al", 0.2055, 0.6776, 0.0767], ["Si", 0.5566, 0.7468, 0.0704], ["O", 0.7535, 0.6066, 0.3493], ["O", 0.112, 0.9322, 0.2434], ["O", 0.2532, 0.1185, 0.6624], ["O", 0.0226, 0.0767, 0.4194], ["O", 0.0611, 0.4981, 0.631], ["O", 0.2775, 0.7422, 0.9781], ["O", 0.0576, 0.4699, 0.8801], ["Si", 0.5987, 0.0443, 0.7602], ["Si", 0.5166, 0.1938, 0.1046], ["O", 0.1981, 0.7259, 0.2103], ["O", 0.2644, 0.3442, 0.2329], ["Si", 0.7482, 0.5649, 0.0073], ["O", 0.7698, 0.0877, 0.9623], ["Al", 0.133, 0.7613, 0.5631], ["O", 0.7224, 0.5088, 0.89], ["O", 0.51, 0.3029, 0.6285], ["O", 0.4812, 0.9868, 0.3172], ["O", 0.3596, 0.2244, 0.8184], ["O", 0.3581, 0.9785, 0.1473], ["O", 0.4919, 0.4549, 0.0435], ["O", 0.5157, 0.6069, 0.4369], ["O", 0.061, 0.658, 0.4878], ["O", 0.684, 0.6537, 0.5546], ["Al", 0.4139, 0.2709, 0.499], ["Si", 0.0093, 0.5377, 0.5195], ["Al", 0.3796, 0.0737, 0.3767], ["Si", 0.0876, 0.8045, 0.2088], ["O", 0.1732, 0.1569, 0.1567], ["O", 0.0576, 0.2934, 0.2764], ["O", 0.483, 0.6655, 0.1355], ["Al", 0.9798, 0.766, 0.415], ["Si", 0.4865, 0.9675, 0.1883], ["O", 0.5058, 0.7834, 0.958], ["Al", 0.8429, 0.0835, 0.6955], ["O", 0.7645, 0.2958, 0.8653], ["O", 0.3703, 0.9288, 0.6318], ["Al", 0.7569, 0.4972, 0.2578], ["O", 0.6273, 0.4404, 0.2706], ["O", 0.9202, 0.2781, 0.4353], ["O", 0.2909, 0.3038, 0.5724], ["Al", 0.1103, 0.1392, 0.0261], ["Si", 0.5555, 0.418, 0.6864], ["O", 0.2715, 0.7495, 0.5894], ["Al", 0.2331, 0.2933, 0.8537], ["O", 0.9419, 0.9494, 0.9845], ["O", 0.8764, 0.5584, 0.5226], ["Si", 0.3152, 0.6921, 0.8623], ["O", 0.0961, 0.5888, 0.0324], ["O", 0.2045, 0.1799, 0.9313], ["O", 0.38, 0.2146, 0.3632], ["O", 0.5775, 0.9278, 0.803], ["Si", 0.8991, 0.0676, 0.936], ["O", 0.9933, 0.681, 0.8591], ["O", 0.5891, 0.1608, 0.8395], ["O", 0.2825, 0.5472, 0.0852], ["Al", 0.1845, 0.461, 0.0246], ["O", 0.056, 0.7826, 0.68], ["Si", 0.771, 0.4093, 0.805], ["Al", 0.486, 0.2404, 0.7596], ["O", 0.3981, 0.5862, 0.864], ["O", 0.9189, 0.0629, 0.8061], ["O", 0.0887, 0.8569, 0.4599], ["Si", 0.1577, 0.2914, 0.192], ["O", 0.6863, 0.4085, 0.7027], ["O", 0.8738, 0.4164, 0.2781], ["O", 0.5518, 0.0721, 0.1399], ["O", 0.1078, 0.8576, 0.8729], ["Si", 0.3735, 0.7977, 0.649]]}, "run_times": ["r²SCAN and HSE06 on the channel in our DFT code, 2 runs (3 to 12 atoms): 8 to 30 s each on 16 vCPUs (AMD EPYC, Intel Xeon).", "melt, quench and vibrations of the glass with PET-MAD, 6 runs (121 atoms): 1,973 to 2,787 s each on 4 vCPUs (AMD EPYC).", "r²SCAN relaxation of the glass in our DFT code, 6 runs (121 atoms): 88 to 274 s each on 16 vCPUs (AMD EPYC).", "levels of the glass in our DFT code, once with HSE06 and twice with dielectric-dependent PBE0, 6 runs (121 atoms): 221 to 248 s each on 16 vCPUs (AMD EPYC).", "melt and quench of the film with PET-MAD, 16 runs (144 atoms): 880 to 1,830 s each on 4 vCPUs (AMD EPYC, Intel Xeon).", "relaxation of the sheet on the film with PET-MAD and D3, 16 runs (180 atoms): 346 to 1,349 s each on 4 vCPUs (AMD EPYC, Intel Xeon).", "r²SCAN+rVV10 relaxation of the stack in our DFT code, 16 runs (180 atoms): 44 to 125 s each on 16 vCPUs (AMD EPYC, Intel Xeon)."]}